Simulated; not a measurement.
{"property": "capture of carriers at a defect's level", "host": "polar orthorhombic HfO₂", "formula": "HfO2", "space_group": "Pca2_1", "defect": "W on a site of Hf", "symbol": "W_Hf", "level": "(-1/-2)", "series": ["Capture at the levels of W_Hf in polar orthorhombic HfO₂", "Capture at the (-1/-2) level of W_Hf in polar orthorhombic HfO₂, alone and with a neighbouring defect", "Capture at the (-1/-2) level of defects on a site of Hf in polar orthorhombic HfO₂", "Capture at the (-1/-2) level of W on a cation's site, in several hosts"], "method": "Every value is calculated by DFT, and not measured, in our plane-wave PAW DFT code. Each is under its method's name: the screened hybrid HSE06; DD-r²SCAN, which is r²SCAN with a share of 1/ε∞ = 0.212 of unscreened exact exchange; the middle-range hybrid HISS; or plain r²SCAN, whose gap is too narrow. The cell has 144 sites, on r²SCAN's lattice, with one mean-value k-point and smooth cutoffs centred on 510 eV (HSE06 and HISS) and 540 eV (DD-r²SCAN and r²SCAN). Each charge's start came from a search of many sites, shapes and spins in r²SCAN and HSE06, on an earlier build. HSE06 relaxed those starts. To find two states that a downhill path joins, one charge's structure is then given the other charge and relaxed. Each method relaxed both states at those spins, and followed each along the line through the minima, with closed shells kept unpolarised. Lower electronic states were searched for at both minima's structures, and not at the other points. The points take a looser SCF tolerance than the default, which moved a test's energy by under 0.2 meV. Where the carrier leaves its orbital on the defect, the difference of the two curves is extended as a straight line. Levels have Kumagai and Oba's correction (Phys. Rev. B 89, 195205), and count from that method's own band edges. The ions beyond the cell are added, as a second vibration that a point charge displaces, to the relaxation energies, Huang–Rhys factors, light, barriers and cross-sections. Cross-sections follow Alkauskas, Yan and Van de Walle (Phys. Rev. B 90, 075202), on each method's anharmonic curves. All take HSE06's electron–phonon coupling with the bands within 26 meV of the edge, uncorrected for the cell's charge, and a point charge's Sommerfeld factor at HSE06's harmonic mean mass. That analysis is by our own code. There is no spin–orbit coupling, dispersion term, vibrational entropy or narrowing of the gap by vibrations.", "lab_check": {"result": "This kind missed most of the marks that were set before it was compared with measurements. Only its levels passed. The figures are HSE06's, mostly for Si, Ge and GaN, and no gate oxide or silicon nitride was checked.", "levels": "Passed in HSE06 and DD-r²SCAN, and missed in the other two. 55 of 57 were found, and missed by 0.13 eV on average (10% of the gap), and by up to 0.67. DD-r²SCAN's missed by 0.13, HISS's by 0.18 and r²SCAN's by 0.28. Differences within a host missed by 0.14 eV, which is 90% of their mean size, though those over 0.2 eV had the right sign in 93% of pairs. The only three in oxides (Ga₂O₃ and ZnO) were all about 0.4 eV too shallow (34 to 71% of their depth). HSE06's gaps of GaN and AlN are 8% too narrow, and the other hybrids' 5 to 16% too wide. Oxides' gaps may be further off.", "relaxation_energies": "Missed. 20 were too large by 0.17 eV on average (53% of the measured mean), as an offset and not a factor, and the other hybrids' were larger still. In GaN about 0.07 eV of that comes from how the measured ones are defined. Changes within a host were good to 28%, and those over 0.1 eV had the right sign in 96% of pairs. Ten phonon energies were 37% too low, largely as they leave out the ions beyond the cell.", "light": "Missed. All 16 energies were too low, by 0.45 eV on average (17%; DD-r²SCAN's missed by 12% and HISS's by 11%) and by up to 1.3 in ZnO, though changes over 0.2 eV within a host all had the right sign. Ten widths in GaN were within 11% on average, but their order was unreliable.", "cross_sections": "Missed badly. 30 of 44 got a value. The 16 that release under three times their relaxation energy were off by a median factor of 10, and by up to 10⁵. The other 14 were off by a median factor of about 6,000, and by up to 10¹⁰ or more, nearly all too low, as were all 7 at attractive centres.", "barriers": "Missed. The cross-sections' own had a value for only 11, which missed by 0.02 eV on average, or as much as their size. Of the 16 classical barriers on the curves, 8 were under 0.1 eV, and the rest were 0.12 to 2.3 eV. So a high barrier or a small cross-section here doesn't show that the real capture is slow."}, "known_error": "A random sample, of 69 levels of 25 defects, was repeated in HSE06 in a cell about twice as large, at one k-point. In gaps over 2 eV the levels moved by 0.3% of the gap on average, the relaxation energies by 1.5% of their mean and the barriers by 5% of theirs. In narrower gaps those were 1.3%, 7% and 27%, the last mostly in a few cases. Cross-sections typically moved under twofold, but at worst by over 10⁵ (in Ge). By the later, fuller set of those repeats, about one in nine distances between the minima, and one in seven Huang–Rhys factors, moved by 10% or more. Searching 26 crossings in all coordinates changed their barriers by about 20% of their mean, and lowered 5 by over 0.1 eV. In a small cell, VASP's HSE06 repeated 172 sums of the two relaxation energies to 0.3% of their mean in the wider gaps, and to 0.5% in the narrower. In one more it ended in another electronic state, and was 55% higher. A barrier that rests on an extended curve is rough. Searching 61 defects again, with three times the random moves, found a lower state at 7 of their 183 stable charges (4%).", "definitions": "Q is the mass-weighted distance along the straight line from the higher charge's minimum (x = 0) to the lower's (x = 1). A charge's relaxation energy is its energy at the other's structure above its own minimum. Its phonon energy is from the cell's curvature along Q about that minimum, and its Huang–Rhys factor counts the phonons in its relaxation. A barrier on the curves is the least classical energy at which the two states meet, with the carrier at its band's edge. Tunnelling or a crossing off the line can make a real activation energy far lower, and a repulsive centre's field adds to it. Marcus's is (released − λ)²/4λ, for the mean relaxation energy λ, where the two are within twofold. A capture is inverted if it releases more than the final charge's relaxation energy. Light's energies are vertical ones, between the level and that band's edge. They're given where they lie in the gap and both charges keep the carrier on the defect, and don't show that it glows. A width is at half height, for a Gaussian. It takes one vibration along the line for all those in the cell, and so is narrower than they would give wherever soft and stiff ones both take part. A cross-section is for direct capture by many phonons alone, into one final structure, and is the coefficient over √(3kT/m), with the density-of-states mass. It leaves out capture through excited or hydrogen-like states, other vibrations, Auger capture and light, so a real one can be far larger. The carrier is taken to be in its band, though many oxides trap holes by themselves. A host's atom between the sites, with an empty site beside it, has sometimes just swung aside by about 1 Å, with its bonds whole. A small v is a vacancy.", "notes_with_values_in_HSE06_unless_they_name_another_method": ["Some of these results are doubtful; see the notes after them."], "band_gap_eV": {"HSE06": 6.09, "DD-r²SCAN": 6.88, "HISS": 6.97, "r²SCAN": 4.94}, "level_above_valence_band_eV": {"HSE06": 5.26, "DD-r²SCAN": 5.78, "HISS": 6.16, "r²SCAN": 4.33}, "distance_between_the_minima_u½Å": {"HSE06": 5.02, "DD-r²SCAN": 4.74, "HISS": 4.44, "r²SCAN": 5.15}, "longest_move_of_an_atom_Å": {"HSE06": 0.36, "DD-r²SCAN": 0.33, "HISS": 0.3, "r²SCAN": 0.37}, "part_of_each_relaxation_energy_from_ions_beyond_the_cell_eV": 0.29, "states": [{"charge": -1, "net_spin_μB": 3, "structure_in_HSE06": "One W lies 0.31 Å from a 7-fold site of Hf, with 6 O at 2.07 to 2.22 Å.", "relaxation_energy_eV": {"HSE06": 1.51, "DD-r²SCAN": 1.5, "HISS": 1.49, "r²SCAN": 1.43}, "phonon_energy_meV": {"HSE06": 21, "DD-r²SCAN": 22, "HISS": 23, "r²SCAN": 20}, "Huang_Rhys_factor": {"HSE06": 60.0, "DD-r²SCAN": 58.0, "HISS": 55.0, "r²SCAN": 60.0}}, {"charge": -2, "net_spin_μB": 2, "structure_in_HSE06": "One W lies 0.53 Å from a 7-fold site of Hf, with 6 O at 2.09 to 2.31 Å and 1 Hf at 2.88 Å.", "relaxation_is_a_rough_one_from_an_extended_curve_in": "HSE06, DD-r²SCAN, HISS and r²SCAN", "relaxation_energy_eV": {"HSE06": 1.25, "DD-r²SCAN": 1.31, "HISS": 1.33, "r²SCAN": 1.13}, "phonon_energy_meV": {"HSE06": 22, "DD-r²SCAN": 23, "HISS": 25, "r²SCAN": 21}, "Huang_Rhys_factor": {"HSE06": 47.0, "DD-r²SCAN": 47.0, "HISS": 46.0, "r²SCAN": 43.0}}], "electron_capture": {"reaction": "W_Hf(-1) + e⁻ → W_Hf(-2)", "centre": "repulsive", "energy_released_eV": {"HSE06": 0.83, "DD-r²SCAN": 1.09, "HISS": 0.81, "r²SCAN": 0.61}, "barrier_rests_on_an_extended_curve_in": "HSE06, DD-r²SCAN, HISS and r²SCAN", "barrier_on_the_curves_eV": {"HSE06": 0.05, "DD-r²SCAN": 0.01, "HISS": 0.06, "r²SCAN": 0.08}, "Marcus's_barrier_eV": {"HSE06": 0.05, "DD-r²SCAN": 0.02, "HISS": 0.06, "r²SCAN": 0.09}, "absorbed_light_that_frees_the_carrier_eV": {"HSE06": 2.34, "DD-r²SCAN": 2.59, "HISS": 2.3, "r²SCAN": 2.04}, "direct_multiphonon_cross_section_at_300_K_cm²": {"HSE06": 7e-17, "DD-r²SCAN": 2.2e-16, "HISS": 2.6e-17, "r²SCAN": 2.1e-17}, "its_range_among_the_hybrids_in_decades": 0.9, "in_HSE06": {"coupling_eV_per_u½Å": 0.022, "coupling_taken_at": "W_Hf(-2)", "Sommerfeld_factor_at_300_K": 0.011, "coefficient_at_300_K_cm³_per_s": 5.9e-10, "cross_section_cm²": {"150 K": 1.2e-17, "450 K": 1.5e-16}, "its_activation_energy_near_300_K_eV": 0.06}}, "hole_capture": {"reaction": "W_Hf(-2) + h⁺ → W_Hf(-1)", "centre": "attractive", "energy_released_eV": {"HSE06": 5.26, "DD-r²SCAN": 5.78, "HISS": 6.16, "r²SCAN": 4.33}, "barrier_on_the_curves_eV": {"HSE06": "over 2.5", "DD-r²SCAN": "over 2.5", "HISS": "over 2.5"}, "Marcus's_barrier_eV": {"HSE06": "over 2.5", "DD-r²SCAN": "over 2.5", "HISS": "over 2.5", "r²SCAN": 1.82}, "emitted_light_eV": {"HSE06": 3.75, "DD-r²SCAN": 4.28, "HISS": 4.67, "r²SCAN": 2.9}, "its_width_at_0_K_eV": {"HSE06": 0.5, "DD-r²SCAN": 0.51, "HISS": 0.52, "r²SCAN": 0.49}, "doubts_on_the_cross_section": "In HSE06 the capture releases over three times its relaxation energy, where one vibration gives far too little, and other routes usually take over. An attractive centre often captures much faster through its hydrogen-like states.", "direct_multiphonon_cross_section_at_300_K_cm²": {"HSE06": "under 1e-24", "DD-r²SCAN": "under 1e-24", "HISS": "under 1e-24", "r²SCAN": "under 1e-24"}, "in_HSE06": {"coupling_eV_per_u½Å": 0.0078, "coupling_taken_at": "W_Hf(-2)", "Sommerfeld_factor_at_300_K": 21.0}}, "agreement_between_methods": {"the_level_lies": {"in the gap's upper half": "HSE06, DD-r²SCAN, HISS and r²SCAN"}, "the_lower_barrier_on_the_curves_is": {"the electron's": "HSE06, DD-r²SCAN, HISS and r²SCAN"}, "the_electron's_capture_is": {"not inverted": "HSE06, DD-r²SCAN, HISS and r²SCAN"}, "the_hole's_capture_is": {"inverted": "HSE06, DD-r²SCAN, HISS and r²SCAN"}, "range_of_λ_among_the_hybrids_as_percent_of_its_mean": 2}, "atoms_in_HSE06": {"orbital_that_takes_the_carrier": "By Löwdin's projections at x = 0.5 and one k-point, which can make like atoms differ, it has 47% on W1 (mostly d) and 23% on Hf1 (mostly d), and 3% on the half of the atoms that is furthest from the defect.", "bonds_and_near_distances_that_change_most_Å_from_-1_to_-2": ["O2–Hf4 3.162 → 2.753", "Hf1–W1 3.146 → 2.880", "O7–W1 2.785 → 3.032", "O1–Hf5 3.210 → 2.994", "O5–W1 2.165 → 2.308", "O8–Hf2 2.247 → 2.353"], "columns": "atom | place at x = 0, in Å from the defect's middle | move to x = 1, in Å | moments at x = 0 and 1, in μB | Bader charges likewise", "nearest_atoms": ["W1 | 0.00 0.00 0.00 | 0.21 0.08 0.06 | 2.26 1.57 | 2.06 1.66", "O1 | 0.27 0.90 1.84 | -0.12 -0.07 0.17 | 0.08 0.06 | -1.35 -1.35", "O2 | 1.57 0.97 -0.97 | -0.13 0.15 -0.30 | 0.08 0.05 | -1.36 -1.36", "O3 | 1.02 -1.48 1.11 | -0.05 -0.09 0.00 | 0.06 0.04 | -1.38 -1.37", "O4 | -1.07 1.60 -0.89 | 0.04 0.01 0.07 | 0.07 0.05 | -1.36 -1.36", "O5 | -1.59 -1.04 1.03 | 0.02 0.01 -0.01 | 0.05 0.02 | -1.38 -1.37", "O6 | 0.83 -1.44 -1.47 | -0.01 0.06 0.00 | 0.05 0.05 | -1.39 -1.40", "O7 | -1.95 -1.22 -1.57 | -0.01 -0.01 -0.03 | 0.03 0.01 | -1.36 -1.35", "Hf1 | 2.07 -0.08 2.37 | -0.06 0.02 -0.07 | 0.06 -0.03 | 2.75 2.59", "Hf2 | 2.41 2.63 -0.20 | -0.05 -0.12 0.07 | 0.03 0.03 | 2.77 2.71", "Hf3 | -0.59 2.64 2.37 | -0.02 0.00 0.02 | 0.03 0.03 | 2.76 2.75", "Hf4 | -0.56 2.56 -2.68 | 0.05 -0.05 0.05 | 0.02 0.01 | 2.77 2.77", "O8 | 0.83 3.61 -1.46 | -0.03 0.06 0.01 | 0.00 0.00 | -1.40 -1.39", "Hf5 | -0.22 -0.07 4.86 | 0.02 0.01 -0.02 | 0.00 0.00 | 2.78 2.77"]}, "curves_in_HSE06": {"columns": "x | Q in u½Å | the cell's energy in eV above its own minimum, of W_Hf(-1) | of W_Hf(-2). Brackets mark a point that the curve leaves out, as one charge's electrons are changing their state there or before it, and a dash one that wasn't obtained.", "points": ["-1.23 | -6.16 | 2.605 | –", "-0.92 | -4.63 | 1.414 | –", "-0.63 | -3.15 | 0.622 | –", "-0.33 | -1.67 | 0.163 | (1.179)", "0.00 | 0.00 | 0.000 | (0.881)", "0.25 | 1.26 | 0.082 | 0.577", "0.50 | 2.51 | 0.313 | 0.294", "0.75 | 3.77 | 0.686 | 0.083", "1.00 | 5.02 | 1.212 | 0.000", "1.34 | 6.71 | 2.195 | 0.186", "1.59 | 8.00 | 3.203 | 0.624", "1.86 | 9.36 | 4.549 | 1.418", "2.14 | 10.75 | 6.246 | 2.618"]}, "host_crystal": {"primitive_cell_Å": ["0.0000 5.0301 0.0000", "0.0000 0.0000 5.0588", "5.2461 0.0000 0.0000"], "supercell_matrix": [[-2, 1, -1], [1, -2, -1], [-1, -2, 1]], "nearest_image_Å": 12.4, "means_over_directions_in_r²SCAN": {"optical_permittivity": 4.71, "static_permittivity": 21.6, "mean_longitudinal_optical_phonon_meV": 81}, "masses_of_one_band_and_valley_in_HSE06": {"electron": {"density_of_states": 1.9, "harmonic_mean": 1.8}, "hole": {"density_of_states": 3.5, "harmonic_mean": 1.9}}}, "notes_on_the_results": {"notes_with_values_in_HSE06_unless_they_name_another_method": ["W_Hf(-2) is never the lowest charge (a negative U), by at least 0.07 eV: -1 and -3 are equal at 5.19 eV from the valence band's edge."]}, "run_times": ["HSE06 relaxation and search for lower electronic states in our DFT code, 3 runs (144 atoms): 35 to 45 s each on one H100.", "HSE06 in our DFT code: both charges' relaxations, the points of both curves, and the searches for lower electronic states (144 atoms): 344 s on one H100.", "HSE06 relaxation of the perfect supercell, and band edges in the primitive cell, in our DFT code (144 atoms): 20 s on one H200.", "HSE06 electron–phonon couplings with the band edges in our DFT code (144 atoms): 251 s on one H100.", "DD-r²SCAN in our DFT code: both charges' relaxations, the points of both curves, and the searches for lower electronic states (144 atoms): 440 s on one H100.", "DD-r²SCAN relaxation of the perfect supercell, and band edges in the primitive cell, in our DFT code (144 atoms): 23 s on one H200.", "HISS in our DFT code: both charges' relaxations, the points of both curves, and the searches for lower electronic states (144 atoms): 434 s on one H100.", "HISS relaxation of the perfect supercell, and band edges in the primitive cell, in our DFT code (144 atoms): 46 s on one H200.", "r²SCAN in our DFT code: both charges' relaxations, the points of both curves, and the searches for lower electronic states (144 atoms): 1,502 s on 32 vCPUs (AMD EPYC 9755).", "r²SCAN relaxation of the perfect supercell, and band edges in the primitive cell, in our DFT code (144 atoms): 34 s on 32 vCPUs (AMD EPYC)."]}